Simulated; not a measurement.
{"formula": "IrO2H5Cl6", "space_group": "C2/c", "property": "orbital make-up of the electronic states", "method": {"name": "r²SCAN+rVV10, with Löwdin's projections of the states", "program": "our DFT code", "known_error": "In our tests on 61 crystals, our DFT code and VASP agreed within 0.05 eV on a centre and 1 point on a share nine times in ten, but another choice of orbitals often changes a share by 10 to 60% of itself, and typically moves a centre by 0.1 eV, or by 0.3 for an early metal's d and 0.7 for a metal's p."}, "notes": ["Our DFT code projects the states on free atoms' orbitals, made orthogonal by Löwdin's method, and our own script averages over energy, so counts and shares are approximate.", "A shell's centre is the mean energy of the middle 80% of its filled states, over all its element's atoms, and its marks are the means around their 10% and 90% points. Its count includes its share of the bonds, so a formally empty shell has one too.", "What a shell has below the lowest energy that is counted, as in the 2s bands of N, O and F, is left out, so its count can be short.", "Energies are from the valence-band top, and states are counted down to −12 eV. A shell may have gaps between its marks, so its centre is a mean and needn't be a level. Weight in a distant band can pull a mark far out, and the centre too.", "The shares of the highest filled and the lowest empty state are means over any states that are degenerate with them. Those within 0.3 eV can differ, since a flatter band nearby can outweigh that state.", "The rest of the states lies in shells that aren't named, such as most elements' outer s, or in no orbital, as between the atoms. Most metals' empty p shells aren't projected on, so their neighbours' counts and shares take in part of that weight.", "These states are calculated without spin–orbit coupling, which would split Ir 5d.", "The remaining notes are on the crystal's structure and ground state.", "Without a U, the gap in r²SCAN+rVV10 of a compound with moments on an open d shell can be several times too narrow.", "The magnetic orders were compared without spin–orbit coupling, which is strong on Ir, and can change which is lowest.", "r²SCAN+rVV10 can choose the wrong magnetic order, or give one to a crystal that really has none."], "caution": "The crystal's structure or ground state is in some doubt; see the notes after the results.", "structure": {"cell": {"a": 11.419, "b": 6.691, "c": 13.119, "beta": 118.97}, "sites": [["Ir", "4c", 0.25, 0.25, 0], ["O", "8f", 0.014, 0.2083, 0.1655], ["H", "4e", 0, 0.2202, 0.25], ["H", "8f", 0.0672, 0.1945, 0.4097], ["H", "8f", 0.0771, 0.2995, 0.1591], ["Cl", "8f", 0.025, 0.2929, 0.8931], ["Cl", "8f", 0.2173, 0.0465, 0.5747], ["Cl", "8f", 0.2489, 0.0739, 0.8475]], "relaxed_in": "r²SCAN+rVV10", "starting_structure": "a guess, made by putting other elements into another crystal's structure, and relaxing or resizing it with learned potentials"}, "values": {"filled_shells": {"Ir 5d": {"electrons_per_atom": 6.9, "centre_eV": -3.84, "lower_mark_eV": -5.4, "upper_mark_eV": -0.4}, "O 2p": {"electrons_per_atom": 5.0, "centre_eV": -5.66, "lower_mark_eV": -9.0, "upper_mark_eV": -2.4}, "H 1s": {"electrons_per_atom": 0.4, "centre_eV": -8.48, "lower_mark_eV": -9.0, "upper_mark_eV": -4.8}, "Cl 3p": {"electrons_per_atom": 5.3, "centre_eV": -2.2, "lower_mark_eV": -4.9, "upper_mark_eV": -0.7}}, "shares_within_0.3_eV_of_the_valence_band_top_percent": {"Cl 3p": 55, "Ir 5d": 42, "O 2p": 1, "H 1s": 1, "the rest": 1}, "shares_within_0.3_eV_of_the_conduction_band_bottom_percent": {"Cl 3p": 50, "Ir 5d": 48, "O 2p": 1, "the rest": 1}, "shares_of_the_highest_filled_state_percent": {"Cl 3p": 55, "Ir 5d": 43, "H 1s": 1, "O 2p": 1, "the rest": 1}, "shares_of_the_lowest_empty_state_percent": {"Ir 5d": 51, "Cl 3p": 46, "the rest": 2}}, "ground_state": {"method": "r²SCAN+rVV10", "program": "our DFT code", "energy_above_hull_meV_per_atom": 0, "magnetic_order": "antiferromagnetic"}, "notes_on_the_results": {"notes": ["The remaining notes are on the crystal's structure and ground state.", "The ground state's band edges weren't searched for again with spin–orbit coupling, so its gap with that may be too wide.", "By the formula's charges, its Ir has four 5d electrons, and in an octahedron spin–orbit coupling usually leaves such an ion with no moment (J = 0). So the real crystal may well have no moments on Ir, and no order of them. In our tests K₂OsBr₆ and Ba₂YIrO₆ kept their moments even with the coupling, though both are really non-magnetic (Warzanowski et al., doi:10.1103/PhysRevB.108.125120, 2023; and Hammerath et al., arXiv:1707.06027, 2017)."]}, "run_times": {"this_property": ["Our DFT code, r²SCAN+rVV10 single point with density of states (56 atoms, 45 k-points, 270-point k-mesh for the density of states, spin-polarised): 5.5 min on 16 vCPUs (Intel Xeon)."]}}